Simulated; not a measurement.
{"formula": "Co3Ni12Rh", "space_group": "P4/mmm", "property": "electric field gradients and quadrupole couplings", "method": {"name": "r²SCAN", "program": "our DFT code", "known_error": "In our tests on 74 crystals, none a known magnet or with a U, 83 quadrupole couplings lay typically 10% from the measured ones, but small ones can be far off, and in four salts with nearly degenerate d orbitals Fe's Mössbauer splittings were mostly 1.6 to 3 times too large."}, "notes": ["The gradients are for atoms at rest. Vzz is the tensor's principal value of largest size. A coupling is the size of eQVzz/h, for the isotope's tabulated quadrupole moment Q (Stone, IAEA, INDC(NDS)-0833, 2021). A site's number counts its element's sites in the structure's order.", "The gradients are those of the magnetic state, whose order, uneven filling of the orbitals or slight distortion can give a site a gradient or an asymmetry that the structure's symmetry forbids. Where it makes a site's atoms differ, the largest is given. An NQR line leaves out the hyperfine field of that order, which would split it.", "The remaining notes are on the crystal's structure and ground state.", "r²SCAN puts the magnetic metals Cr, Fe and Co too low in energy beside many of their compounds, so one that has been made can seem unstable, most of all where that element is among its competing phases.", "r²SCAN can give a metal moments that are too large, or that the real one lacks, and can choose the wrong order."], "caution": "Some of these results are doubtful; see the notes after them.", "structure": {"cell": {"a": 3.553, "c": 13.769}, "sites": [["Co", "1a", 0, 0, 0], ["Co", "2g", 0, 0, 0.2456], ["Ni", "1c", 0.5, 0.5, 0], ["Ni", "1d", 0.5, 0.5, 0.5], ["Ni", "2h", 0.5, 0.5, 0.2459], ["Ni", "4i", 0, 0.5, 0.1229], ["Ni", "4i", 0, 0.5, 0.368], ["Rh", "1b", 0, 0, 0.5]], "relaxed_in": "r²SCAN", "starting_structure": "a calculated one from the Alexandria database"}, "values": {"sites": {"Co1": {"Vzz_1e21_V_per_m2": 4.65, "asymmetry": 0.0, "Vzz_axis": "along c", "isotope": "59Co", "quadrupole_coupling_size_MHz": 47.3, "highest_NQR_line_MHz": 10.1}, "Co2": {"Vzz_1e21_V_per_m2": 4.9, "asymmetry": 0.0, "Vzz_axis": "along c", "isotope": "59Co", "quadrupole_coupling_size_MHz": 49.7, "highest_NQR_line_MHz": 10.7}, "Ni1": {"Vzz_1e21_V_per_m2": 1.21, "asymmetry": 0.0, "isotope": "61Ni", "quadrupole_coupling_size_MHz": 4.74, "highest_NQR_line_MHz": 2.37}, "Ni2": {"Vzz_1e21_V_per_m2": 1.84, "asymmetry": 0.0, "isotope": "61Ni", "quadrupole_coupling_size_MHz": 7.2, "highest_NQR_line_MHz": 3.6}, "Ni3": {"Vzz_1e21_V_per_m2": 1.86, "asymmetry": 0.0, "isotope": "61Ni", "quadrupole_coupling_size_MHz": 7.28, "highest_NQR_line_MHz": 3.64}, "Ni4": {"Vzz_1e21_V_per_m2": -1.18, "asymmetry": 0.73, "isotope": "61Ni", "quadrupole_coupling_size_MHz": 4.63, "highest_NQR_line_MHz": 2.51}, "Ni5": {"Vzz_1e21_V_per_m2": 1.3, "asymmetry": 0.47, "isotope": "61Ni", "quadrupole_coupling_size_MHz": 5.09, "highest_NQR_line_MHz": 2.63}, "Rh": {"Vzz_1e21_V_per_m2": -1.0, "asymmetry": 0.0}}}, "ground_state": {"method": "r²SCAN", "program": "our DFT code", "energy_above_hull_meV_per_atom": 23, "magnetic_order": "ferromagnetic"}, "notes_on_the_results": {"notes": ["By Löwdin's projections, Co1's d orbitals hold 7.68 electrons, and dxy + dx²−y² − (dxz + dyz)/2 − dz² is +0.16, with z along the axis of Vzz; Co2's d orbitals hold 7.69 electrons, and dxy + dx²−y² − (dxz + dyz)/2 − dz² is +0.17, with z along the axis of Vzz. These counts move charge from anions to cations, so they compare only between sites with like neighbours, and to about 0.03 electron. A positive imbalance makes Vzz more positive, but uneven p orbitals, which aren't counted, often outweigh it.", "The gradient at Ni1, Ni2, Ni3, Ni4 and Ni5 is less sure than the known error says. In our repeats of gradients over 0.3 × 10²¹ V/m² that passed our other checks, our DFT code's and VASP's sizes differed by over a quarter at 17 of 48 sites of Ni and 12 of 44 of Ir, against 4% of all others.", "At Ni1, Ni2, Ni3, Ni4, Ni5 and Rh, a coarser mesh of k-points may change the gradient by up to a quarter, or by 0.04 × 10²¹ V/m² where it is small.", "The remaining notes are on the crystal's structure and ground state.", "The ground state leaves out spin–orbit coupling, which is strong on Rh, and can change or remove the moments, and with them the order and any gap."]}, "run_times": {"this_property": ["Our DFT code, r²SCAN single point with electric field gradients, 2 runs (16 atoms, spin-polarised): 1.7 min (512 k-points) and 3.7 min (1,176 k-points) on 16 vCPUs (Intel Xeon).", "Our DFT code, r²SCAN single point (16 atoms, 1,352 k-points, spin-polarised): 4.2 min on 16 vCPUs (Intel Xeon).", "Together these used 2.6 vCPU-hours."]}}